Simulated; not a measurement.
{"formula": "MgNbNi2", "space_group": "P4/mmm", "property": "plasma frequency and Fermi velocity", "method": {"name": "r²SCAN", "program": "The DFT code and BoltzTraP2 26.3.1", "known_error": "In our tests on 28 metals, its plasma frequencies missed the measured ones by 13% in the median and were mostly too high, most of all in the magnets Fe and FeSn, at 1.7 and 2.6 times the measured."}, "notes": ["BoltzTraP2 interpolated the bands from 15623 irreducible k-points. The sums over the Fermi surface are at 300 K, without spin–orbit coupling. The plasma frequency is Drude's, unscreened. All electrons are taken to have one mean free path λ, which isn't calculated. Correlations that make electrons heavier are left out."], "values": {"plasma_frequency_eV": 5.14, "rms_fermi_velocity_1e5_m_per_s": 4.83, "resistivity_times_mean_free_path_1e-16_ohm_m2": 9.46, "lowest_plasma_frequency_eV": 4.2, "highest_plasma_frequency_eV": 5.55, "resistivity_times_mean_free_path_along_best_axis_1e-16_ohm_m2": 7.8, "resistivity_times_mean_free_path_along_worst_axis_1e-16_ohm_m2": 16.4}, "structure": {"cell": {"a": 2.803, "c": 7.047}, "sites": [["Mg", "1a", 0, 0, 0], ["Nb", "1b", 0, 0, 0.5], ["Ni", "2h", 0.5, 0.5, 0.247]], "relaxed_in": "r²SCAN", "starting_structure": "a calculated one from the Alexandria database"}, "ground_state": {"method": "r²SCAN", "program": "dft", "energy_above_hull_meV_per_atom": 75, "magnetic_order": "none"}, "notes_on_the_results": {"notes": ["The plasma frequency is 5.55 eV in the ab plane and 4.20 along c, with a root mean square of 5.14. On their own k-mesh, these sums have 0.60 states per eV and atom at the Fermi level.", "The resistivity times λ is 7.80 × 10⁻¹⁶ Ω m² in the ab plane and 16.4 along c, with a harmonic mean of 9.46."]}, "run_times": {"this_property": ["r²SCAN single point with band energies, 8 runs (4 atoms, 768 k-points): from 10 s (bands at 140 k-points) to 16 s (bands at 320 k-points) on 4 vCPUs (AMD EPYC), summing to 99 s.", "r²SCAN single point with band energies, 11 runs (4 atoms, 768 k-points): from 5 s (bands at 1,887 k-points) to 14 s (bands at 2,232 k-points) on 16 vCPUs (AMD EPYC), summing to 1.8 min.", "BoltzTraP2, band interpolation and Boltzmann transport, 4 runs (4 atoms, 5 bands): from 11 s (140 irreducible k-points) to 32 s (2,100 irreducible k-points) on 4 vCPUs (Intel Xeon), summing to 66 s.", "BoltzTraP2, band interpolation and Boltzmann transport, 2 runs (4 atoms, 5 bands): 2.4 min (5,661 irreducible k-points) and 24 min (15,623 irreducible k-points) on 32 vCPUs (AMD EPYC).", "Together these used 15 vCPU-hours."]}}